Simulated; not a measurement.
{"material": "amorphous Zr₆₆Ta₃₄ oxide", "family": "amorphous high-κ oxides", "design": {"base": "Zr", "second": "Ta", "second_percent": 34, "third": null, "third_percent": 0, "fourth": null, "fourth_percent": 0, "nitrogen": 0}, "nominal_atomic_percent": {"O": 68.45, "Ta": 10.73, "Zr": 20.82}, "method": "The learned potential PET-MAD-S 1.6 cooled 6 melts of about 99 atoms (starting temperature 4300 to 4500 K) at 94 to 98 K/ps, with its pressure corrected to DFT's, to 45% of their starting temperature, and then to 300 K in a few ps. r²SCAN+rVV10 then relaxed each glass's atoms and volume at 0 K. Springs kept the hot anions from pairing. So fast a quench leaves more disorder than a real glass has, and the composition may really crystallise or unmix. VASP then calculated the cells in r²SCAN+rVV10 at one k-point, without spin. A cell counts as relaxed if no force is over 0.15 eV/Å. A learned potential proposes how the ions follow a strain or a field, and directions in which it slides are pinned. That can leave one cell's modulus a fifth too high. The moduli are Voigt's averages, an upper bound. Neighbours are counted within 1.32 times the cation's usual distance to its three nearest anions, and their means are over the cations. The mean bond length averages each kind of bond's median. The formation energy is from the elements' crystals and molecules, whose runs had their own cutoff and k-meshes, with no correction. The electrons' responses are plain r²SCAN's. The spectrum is of independent electrons on a finer mesh, with the empty bands raised by HSE06's shift. Tauc's line is fitted where α is 30,000 to 200,000 per cm, and no gap is given where it ends well below the cells' lowest transitions. The index is at 633 nm, from ε∞ in a finite field, with that spectrum's dispersion.", "check_against_measurements": {"summary": "Against measurements on dense films and bulk glasses of oxides and oxynitrides, this method's mean error, and its root-mean-square error in a change, were: density 1% low and 5% (45 cases); Young's modulus 18% low and 21% (29 cases); index 1% high and 3% (34 cases); dielectric constant κ 3% low and 37% (76 cases); Tauc gap 13% low and 23% (31 cases, and 1 with no value). Over amorphous materials of all sorts, they were 1% high and 2% for 50 bond lengths, and 1% high and 13% for 53 coordination numbers. No formation energy or thermal conductivity was compared.", "properties": {"density": {"bar": "met", "least_change_taken_as_resolved": "12%"}, "Young's modulus": {"bar": "missed, with an error in a change of 21% (23% among films), against a bar of 11% and 64% for predicting no change", "least_change_taken_as_resolved": "26%"}, "refractive index": {"bar": "missed, with an error in a change of 4.1% among films, against a bar of 3.5% and 19% for predicting no change", "least_change_taken_as_resolved": "7%"}, "dielectric constant κ": {"bar": "missed, with an error in a change of 37% (45% among films), against a bar of 15% and 90% for predicting no change", "least_change_taken_as_resolved": "57%"}, "Tauc gap": {"bar": "missed, with an error in a change of 23%, against a bar of 9% and 39% for predicting no change", "least_change_taken_as_resolved": "26%"}, "mean bond length": {"bar": "missed, with an error in a change of 2.7% among films, against a bar of 2% and 22% for predicting no change", "least_change_taken_as_resolved": "4%"}, "mean coordination number": {"bar": "missed, with an error in a change of 13% (15% among films), against a bar of 10% and 69% for predicting no change", "least_change_taken_as_resolved": "17%"}}}, "known_limit": "In the comparison with measurements, five of nine films with much La or Zr had a calculated κ of 1.6 to 1.8 times the measured one, though two of LaLuO₃ had a third too little. So a rise in κ that comes from adding either may not be real.", "density_g_per_cm3": {"mean": 6.486, "standard_error": 0.08, "cells": 6}, "youngs_modulus_gpa": {"mean": 121.936, "standard_error": 6.347, "cells": 6}, "refractive_index": {"mean": 2.19, "standard_error": 0.019, "cells": 4}, "static_dielectric_constant": {"mean": 22.788, "standard_error": 1.459, "cells": 4}, "tauc_gap_ev": {"mean": 4.805, "standard_error": 0.058, "cells": 4}, "mean_coordination": {"mean": 6.335, "standard_error": 0.035, "cells": 6}, "mean_bond_length_angstrom": {"mean": 2.084, "standard_error": 0.004, "cells": 6}, "formation_energy_ev_per_atom": {"mean": -3.425, "standard_error": 0.01, "cells": 6}, "reuss_lower_bound_on_youngs_modulus_gpa": 103.695, "neighbours": {"O": {"Ta": {"number": 0.931, "median_distance_angstrom": 1.983}, "Zr": {"number": 1.988, "median_distance_angstrom": 2.131}}, "Ta": {"O": {"number": 5.938, "median_distance_angstrom": 1.983}}, "Zr": {"O": {"number": 6.54, "median_distance_angstrom": 2.131}}}, "spectrum": {"note": "Near and below the gap it includes the defect states that so fast a quench leaves.", "photon_energy_ev": [3.8, 4.3, 4.8, 5.3, 5.8, 6.3, 6.8, 7.3, 7.8], "epsilon_2": [0.0, 0.0, 0.026, 0.517, 1.893, 4.068, 5.555, 6.05, 5.907]}, "notes_on_the_results": {"remarks": ["HSE06's highest filled and lowest empty levels at Γ, which may be a defect's, lie 5.08, 4.64, 4.76, 4.51 eV apart in the cells. It puts the six levels on each side of the gap 1.09 eV further apart, on average, than r²SCAN does.", "Tauc's line is fitted to the cells' mean r²SCAN spectrum of independent electrons, raised by that much, where α is 30,000 to 200,000 cm⁻¹. α first reaches 10,000 cm⁻¹ at 5.00 eV and 100,000 cm⁻¹ at 5.55 eV.", "The cells' own indices are 2.136, 2.189, 2.212, 2.220, and those cells' mean density is 6.524 g/cm³."]}, "run_times": ["melt and quench on the learned potential PET-MAD-S 1.6 (with VASP's single points, to correct its pressure), 6 runs (98 to 102 atoms): 5,400 to 8,865 s each on 4 vCPUs (AMD EPYC).", "r²SCAN+rVV10 relaxation in VASP, 6 runs (98 to 102 atoms): 266 to 1,012 s each on 16 vCPUs (AMD EPYC, Intel Xeon).", "r²SCAN response to a field in VASP, 4 runs (98 to 102 atoms): 1,520 to 2,243 s each on 16 vCPUs (AMD EPYC).", "r²SCAN+rVV10 force constants in VASP, 4 runs (98 to 102 atoms): 425 to 784 s each on 16 vCPUs (AMD EPYC, Intel Xeon).", "r²SCAN+rVV10 elastic constants in VASP, 6 runs (98 to 102 atoms): 612 to 1,377 s each on 16 vCPUs (AMD EPYC, Intel Xeon).", "HSE06 levels in VASP, 4 runs (98 to 102 atoms): 181 to 383 s each on 16 vCPUs (AMD EPYC, Intel Xeon).", "r²SCAN optical spectrum in VASP, 4 runs (98 to 102 atoms): 546 to 744 s each on 16 vCPUs (AMD EPYC, Intel Xeon)."]}